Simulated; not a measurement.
{"formula": "Mn3Fe", "space_group": "Immm", "property": "optical response and colour of a metal", "method": {"name": "r²SCAN", "program": "dft", "known_error": "In our tests on 21 metals, its reflectance near 633 nm missed the measured one by 4 percentage points in the median, but by 19 to 28 in copper, TiN and AuAl₂, and in an earlier test by 38 in VN."}, "notes": ["The spectrum is that of independent particles, without local fields or spin–orbit coupling. The free electrons' damping isn't calculated, but taken as 0.1 eV. The transitions between bands are smeared by 0.1 eV, and their lifetimes, which would smooth peaks and dips, are left out.", "A reflectance is a flat surface's at normal incidence, and the colour is that of its mirror reflection in daylight. They and ε are means over polarisations. The film is free-standing and has that mean ε, and the sunlight is AM1.5G. The sphere is far smaller than the wavelength, and a value for a range is a mean over photon energy. The dip is the lowest clear local minimum from 390 to 750 nm, and its place is only rough.", "These are the figures of the magnetic order that is given, and can change much with that order. The plasma energy and colour can be far off if the moments are false.", "The lowest plasmon is taken as the first energy at which ε₁ rises through zero with an ε₂ under 2, or under 5 if that zero is sharp. The strongest peak of energy loss can lie far higher. Over 8 eV ε₁ often grazes zero, so the plasmon can be many eV wide, and another zero could have counted. Its energy hasn't been tested against measurement.", "The remaining notes are on the crystal's structure and ground state.", "r²SCAN puts the magnetic metals Cr, Fe and Co too low in energy beside many of their compounds, so one that has been made can seem unstable, most of all where that element is among its competing phases.", "r²SCAN can give a metal moments that are too large, or that the real one lacks, and can choose the wrong order.", "r²SCAN's large moments on Mn made several metals' volumes over 5% too large in our tests."], "caution": "The crystal's structure or ground state is in some doubt; see the notes after the results.", "values": {"unscreened_plasma_energy_of_free_electrons_eV": 2.99, "least_unscreened_plasma_energy_over_polarisations_eV": 2.54, "polarisation_of_plasmon_and_onset": "along a", "lowest_plasmon_eV": 13.67, "interband_onset_eV": null, "reflectance_percent": {"450 nm": 56, "550 nm": 63, "633 nm": 63, "650 nm": 63}, "permittivity_at_633_nm": {"ε1": -1.1, "ε2": 35}, "dip_in_reflectance": {"wavelength_nm": 420, "reflectance_percent": 53}, "interband_ε2": {"0.5 eV": 51, "0.75 eV": 44, "1 eV": 41, "1.25 eV": 39, "1.5 eV": 41, "2 eV": 34, "3 eV": 18, "5 eV": 8.8}, "plasmonic_quality_−ε1/ε2_at_633_nm": 0.03, "colour_CIELAB": {"L*": 83, "a*": -2, "b*": 6, "C*": 6}, "sunlight_absorbed_by_an_opaque_piece_percent": 39, "daylight_through_a_10_nm_film_percent": 15, "width_of_hyperbolic_range_eV": 0.0, "absorption_of_a_small_sphere_in_water_um2_per_um3": {"400 to 700 nm": 12, "700 to 1350 nm": 3.3}, "mean_interband_ε2_from_800_to_2500_nm": 43}, "structure": {"cell": {"a": 3.236, "b": 3.94, "c": 7.895}, "sites": [["Mn", "2a", 0, 0, 0], ["Mn", "4j", 0.5, 0, 0.2517], ["Fe", "2c", 0.5, 0.5, 0]], "relaxed_in": "r²SCAN", "starting_structure": "a calculated one from the Alexandria database"}, "ground_state": {"method": "r²SCAN", "program": "dft", "energy_above_hull_meV_per_atom": 47, "magnetic_order": "antiferromagnetic"}, "notes_on_the_results": {"notes": ["The free electrons' plasma energy is 2.99 eV (3.7 along a, 2.6 along b and 2.5 along c). The plasmon is given for light polarised along a, where the crystal conducts best. That polarisation's ε₁ first rises through zero at 0.78 eV, but with an ε₂ of 46 that is too damped to count as a plasmon. The lowest zero that is sharp, or has little loss, is the plasmon at 13.67 eV.", "For light polarised along a, the ε₂ of the transitions between bands is already over 1 at 0.3 eV, the lowest energy that is looked at, so no onset is given. A clear window, in which it stays under 1 just above the plasmon, is looked for only where the plasmon lies under 5 eV.", "At 633 nm, by axis, ε is 2.9 + 40i along a, −4.1 + 34i along b and −1.9 + 30i along c. Depending on the polarisation, it reflects 63% along a, 64% along b and 61% along c, a contrast of 3 points.", "The absorption of a small sphere of it in water has no strong, clear peak between 0.5 and 5 eV, but rises to 59 μm² per μm³ by 5 eV. The sphere's plasmon needs ε₁ near −3.5 and a small ε₂.", "From 2.64 eV to 3.08 eV, ε₁ is negative for one polarisation and positive for another, and that is the widest of several such stretches. But to count as hyperbolic it has to be larger in size than ε₂ in both, and no such range is 0.05 eV wide. Within that stretch it comes nearest at 2.88 eV, where ε is −4.8 + 14i along a, −1.6 + 14i along b and 1.5 + 20i along c.", "The remaining notes are on the crystal's structure and ground state.", "The crystal's relaxation moved far from the starting structure.", "The crystal's relaxation began in space group Imm2 with 4 atoms in the primitive cell, and ended within 0.03 Å of the higher symmetry of space group Immm."]}, "run_times": {"this_property": ["r²SCAN single point with independent-particle optics (8 atoms, 1,944 k-points, 73 empty bands, k·p interpolation between the k-points, spin-polarised): 28 min on 16 vCPUs (AMD EPYC)."]}}